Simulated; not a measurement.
{"formula": "ScRu4Ga3", "space_group": "Pmmm", "property": "Mössbauer parameters", "of": {"nucleus": "99Ru"}, "method": {"name": "r²SCAN", "program": "dft", "known_error": "In our tests its isomer shifts missed 11 measured ones by 0.06 mm/s on average, of a range of 1.9."}, "notes": ["The parameters are for atoms at rest. Velocities are for the γ ray of 89.4 keV. The coupling is eQVzz, for the excited level's tabulated quadrupole moment Q of +231 mb (Stone, IAEA, INDC(NDS)-0833, 2021). A site's number counts its element's sites in the structure's order.", "The hyperfine field rests on the calculated magnetic order, leaves out its orbital and dipolar parts, which can be as large, and isn't given as a value. In our tests on two oxides, with parallel spins, it was 0.9 and 2.9 times the measured one.", "The isomer shift is against Ru metal, from the density at the nucleus by a straight line that is fitted to the measured shifts of 11 sites. Four of those are complex ions, which we calculated in salts of our own choice. We haven't compared this nucleus's calculated couplings with measured ones.", "The gradients are those of the magnetic state, whose order, uneven filling of the orbitals or slight distortion can give a site a gradient or an asymmetry that the structure's symmetry forbids.", "The remaining notes are on the crystal's structure and ground state.", "r²SCAN can give a metal moments that are too large, or that the real one lacks, and can choose the wrong order."], "caution": "The crystal's structure or ground state is in some doubt; see the notes after the results.", "structure": {"cell": {"a": 3.098, "b": 4.26, "c": 8.578}, "sites": [["Sc", "1a", 0, 0, 0], ["Ru", "1f", 0.5, 0.5, 0], ["Ru", "1h", 0.5, 0.5, 0.5], ["Ru", "2s", 0.5, 0, 0.2654], ["Ga", "1c", 0, 0, 0.5], ["Ga", "2r", 0, 0.5, 0.2462]], "relaxed_in": "r²SCAN", "starting_structure": "a calculated one from the Alexandria database"}, "values": {"sites": {"Ru1": {"isomer_shift_mm_per_s": -0.39, "quadrupole_coupling_mm_per_s": 0.56, "Vzz_1e21_V_per_m2": 7.22, "asymmetry": 0.5, "Vzz_axis": "along b", "contact_hyperfine_field_T": null}, "Ru2": {"isomer_shift_mm_per_s": -0.57, "quadrupole_coupling_mm_per_s": -0.17, "Vzz_1e21_V_per_m2": -2.19, "asymmetry": 0.79, "Vzz_axis": "along b", "contact_hyperfine_field_T": null}, "Ru3": {"isomer_shift_mm_per_s": -0.51, "quadrupole_coupling_mm_per_s": 0.13, "Vzz_1e21_V_per_m2": 1.64, "asymmetry": 0.55, "Vzz_axis": "along a", "contact_hyperfine_field_T": null}}, "mean_isomer_shift_mm_per_s": -0.49}, "ground_state": {"method": "r²SCAN", "program": "dft", "energy_above_hull_meV_per_atom": 25, "magnetic_order": "ferromagnetic", "kind_of_order_is_decided_in_this_method": false}, "notes_on_the_results": {"notes": ["At Ru1 the calculation gives a contact hyperfine field of −3.4 T, counted as positive along the crystal's net spin moment.", "At Ru2 the calculation gives a contact hyperfine field of −11.4 T, counted as positive along the crystal's net spin moment.", "At Ru3 the calculation gives a contact hyperfine field of −5.3 T, counted as positive along the crystal's net spin moment.", "By Löwdin's projections, Ru1's d orbitals hold 7.55 electrons, and dxy + dx²−y² − (dxz + dyz)/2 − dz² is −0.11, with z along the axis of Vzz; Ru2's d orbitals hold 7.43 electrons, and dxy + dx²−y² − (dxz + dyz)/2 − dz² is −0.01, with z along the axis of Vzz; Ru3's d orbitals hold 7.52 electrons, and dxy + dx²−y² − (dxz + dyz)/2 − dz² is +0.04, with z along the axis of Vzz. These counts move charge from anions to cations, so they compare only between sites with like neighbours, and to about 0.03 electron. A positive imbalance makes Vzz more positive, but uneven p orbitals, which aren't counted, often outweigh it.", "The remaining notes are on the crystal's structure and ground state.", "The magnetic order is undecided, since the lowest states are too close to rank with confidence.", "The ground state leaves out spin–orbit coupling, which is strong on Ru, and can change or remove the moments, and with them the order and any gap."]}, "run_times": {"this_property": ["r²SCAN single point with electric field gradients, 2 runs (8 atoms, spin-polarised): 58 s (1,650 k-points) and 96 s (3,458 k-points) on 16 vCPUs (AMD EPYC).", "r²SCAN single point (8 atoms, 704 k-points, spin-polarised): 33 s on 16 vCPUs (AMD EPYC).", "Together these used 50 vCPU-minutes."]}}